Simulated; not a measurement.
{"formula": "Sr2La4Bi3O2", "space_group": "I4/mmm", "property": "orbital make-up of the electronic states", "method": {"name": "r²SCAN+rVV10, with Löwdin's projections of the states", "program": "our DFT code", "known_error": "In our tests on 61 crystals, our DFT code and VASP agreed within 0.05 eV on a centre and 1 point on a share nine times in ten, but another choice of orbitals often changes a share by 10 to 60% of itself, and typically moves a centre by 0.1 eV, or by 0.3 for an early metal's d and 0.7 for a metal's p."}, "notes": ["Our DFT code projects the states on free atoms' orbitals, made orthogonal by Löwdin's method, and our own script averages over energy, so counts and shares are approximate.", "A shell's centre is the mean energy of the middle 80% of its filled states, over all its element's atoms, and its marks are the means around their 10% and 90% points. Its count includes its share of the bonds, so a formally empty shell has one too.", "What a shell has below the lowest energy that is counted, as in the 2s bands of N, O and F, is left out, so its count can be short.", "Energies are from the Fermi level, and states are counted down to −12 eV, or −17 for Bi 6s. A shell may have gaps between its marks, so its centre is a mean and needn't be a level. Weight in a distant band can pull a mark far out, and the centre too.", "Densities of states are of both spins, and are converged to about 5%, except beside narrow peaks and in dips. Those at the Fermi level are averaged over about 0.1 eV, so beside a steep edge they take in its tail.", "The rest of the states lies in shells that aren't named, such as most elements' outer s, or in no orbital, as between the atoms. Most metals' empty p shells aren't projected on, so their neighbours' counts and shares take in part of that weight.", "The empty d shell of Sr is projected on for the shares, and not for the counts.", "The d shells of Sr and La are wide enough to take in part of the neighbours' states, so their weight in the filled states and at the Fermi level can be too high.", "The f shell of La is empty in the free atom, so its count is mixed in from other states, and its weight in the filled states and at the Fermi level depends much on the projection.", "These states are calculated without spin–orbit coupling, which would split Bi 6p."], "structure": {"cell": {"a": 4.926, "c": 26.908}, "sites": [["Sr", "4e", 0, 0, 0.304], ["La", "8g", 0, 0.5, 0.0829], ["Bi", "2a", 0, 0, 0], ["Bi", "4e", 0, 0, 0.1757], ["O", "4e", 0, 0, 0.3992]], "relaxed_in": "r²SCAN+rVV10", "starting_structure": "a calculated one from the Alexandria database"}, "values": {"filled_shells": {"La 5d": {"electrons_per_atom": 1.9, "centre_eV": -2.62, "lower_mark_eV": -6.8, "upper_mark_eV": -0.2}, "La 4f": {"electrons_per_atom": 0.2, "centre_eV": -2.68, "lower_mark_eV": -5.2, "upper_mark_eV": -0.2}, "Bi 6s": {"electrons_per_atom": 1.6, "centre_eV": -10.97, "lower_mark_eV": -11.2, "upper_mark_eV": -10.8}, "Bi 6p": {"electrons_per_atom": 4.1, "centre_eV": -2.47, "lower_mark_eV": -3.4, "upper_mark_eV": -1.7}, "O 2p": {"electrons_per_atom": 4.8, "centre_eV": -4.99, "lower_mark_eV": -5.7, "upper_mark_eV": -4.3}}, "states_at_the_fermi_level_per_eV_per_atom": 0.3, "mean_states_per_eV_per_atom_in_ranges_from_the_fermi_level": {"−1.5 to 0 eV": 0.2, "−0.3 to 0 eV": 0.37, "0 to 0.3 eV": 0.24, "0 to 1.5 eV": 0.94}, "shares_at_the_fermi_level_percent": {"La 5d": 79, "La 4f": 9, "Sr 4d": 3, "Bi 6p": 3, "O 2p": 1, "the rest": 4}, "states_at_the_fermi_level_per_eV_per_atom_of_its_element": {"Sr 4d": 0.056, "La 5d": 0.64, "La 4f": 0.075, "Bi 6s": 0.001, "Bi 6p": 0.031, "O 2p": 0.024}}, "ground_state": {"method": "r²SCAN+rVV10", "program": "our DFT code", "energy_above_hull_meV_per_atom": 42, "magnetic_order": "none"}, "notes_on_the_results": {"notes": ["Within 1.5 eV of the Fermi level the density of states, per eV and atom and averaged over about 0.1 eV, is highest (2.41) at the upper end of that range. Within 1.5 eV of the Fermi level it is lowest (0.013) at −1.15 eV."]}, "run_times": {"this_property": ["Our DFT code, r²SCAN+rVV10 single point with density of states, 2 runs (11 atoms, 8×8×8 k-mesh, 14×14×14 k-mesh for the density of states): 49 s each on 16 vCPUs (AMD EPYC).", "Of these, the runs added for the analysis of the shells (methods run: r²SCAN+rVV10) used 13 vCPU-minutes.", "Of these, the runs added for the analysis of the Fermi level (methods run: r²SCAN+rVV10) used 13 vCPU-minutes.", "A calculation may also rest on runs that weren't added for it."]}}